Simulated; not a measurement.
{"formula": "NaLiCe2Br8", "space_group": "P2/m", "property": "band gap", "method": {"name": "HSE06, without phonons or spin–orbit coupling", "program": "dft", "known_error": "We have no test on such magnets, and in our tests on 44 magnetic insulators of 3d metals HSE06 missed the measured gap by 0.7 eV on average."}, "notes": ["Coordinates of k are in the reciprocal axes of the conventional cell.", "The remaining notes are on the crystal's structure and ground state.", "r²SCAN+U can choose the wrong magnetic order, or give one to a crystal that really has none."], "caution": "The crystal's structure or ground state is in some doubt; see the notes after the results.", "values": {"band_gap_eV": 4.47, "gap_type": "direct", "valence_top_at": "Γ", "conduction_bottom_at": "Γ", "least_direct_gap_eV": 4.47, "sizes_of_the_largest_moments_within_atomic_spheres_μB": {"Ce": 0.99}}, "structure": {"cell": {"a": 6.639, "b": 8.819, "c": 6.921, "beta": 93.03}, "sites": [["Na", "1a", 0, 0, 0], ["Li", "1b", 0, 0.5, 0], ["Ce", "2l", 0.5, 0.2536, 0.5], ["Br", "2m", 0.2706, 0, 0.6628], ["Br", "2n", 0.2658, 0.5, 0.6693], ["Br", "4o", 0.224, 0.2648, 0.1663]], "relaxed_in": "r²SCAN+U (U = 1 eV on Ce)", "starting_structure": "a calculated one from the Alexandria database"}, "ground_state": {"method": "r²SCAN+U", "program": "dft", "energy_above_hull_meV_per_atom": 50, "band_gap_eV": 2.06, "magnetic_order": "antiferromagnetic", "kind_of_order_is_decided_in_this_method": false}, "notes_on_the_results": {"notes": ["The valence bands are as high at the zone-boundary point k = (0, 0, 0.5), to within 0.01 eV.", "The remaining notes are on the crystal's structure and ground state.", "The magnetic order is undecided, since the lowest states are too close to rank with confidence.", "The gap depends on the order: in r²SCAN+U and on the same k-points, another state, with a net moment of 2.0 μB per formula unit, has a gap that is 0.06 eV narrower."]}, "run_times": {"this_property": ["HSE06 single point with band energies (12 atoms, 24 k-points, bands at 4 k-points, spin-polarised): 12 min on 16 vCPUs (Intel Xeon)."]}}